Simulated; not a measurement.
{"formula": "NbPt3Al2", "space_group": "P4/mmm", "property": "Bader charges", "method": {"name": "r²SCAN, with Bader's analysis of the density", "program": "our DFT code", "known_error": "In our tests on over 100 crystals, our DFT code's and VASP's mean charges of an element differed by 0.01 e in the median, and by about 0.3 e at most, in perchlorates, where our DFT code's match a calculation with all the electrons."}, "notes": ["Sites are numbered by element in the order of the structure's list, and are given only where an element's atoms differ by 0.05 e or more.", "A Bader charge is not an oxidation state: in a salt it's usually smaller, and in an alloy it also counts how the atoms share the space.", "Our own script averages the atoms' charges, and gives any maximum of the density on a bond between two like atoms of a non-metal or metalloid to those atoms.", "Electrons between the atoms, as in an electride, count as an atom's unless the density has a maximum there.", "The values leave out spin–orbit coupling."], "caution": "The crystal's structure or ground state is in some doubt; see the notes after the results.", "values": {"mean_charges_e": {"Nb": 1.08, "Pt": -1.79, "Al": 2.14}, "charges_of_unlike_sites_e": {"Pt1": -1.98, "Pt2": -1.69}, "mean_basin_volumes_Å3": {"Nb": 13.8, "Pt": 21.9, "Al": 5.0}}, "structure": {"cell": {"a": 2.828, "c": 11.197}, "sites": [["Nb", "1a", 0, 0, 0], ["Pt", "1d", 0.5, 0.5, 0.5], ["Pt", "2h", 0.5, 0.5, 0.1861], ["Al", "2g", 0, 0, 0.3393]], "relaxed_in": "r²SCAN", "starting_structure": "a calculated one from the Alexandria database"}, "ground_state": {"method": "r²SCAN", "program": "our DFT code", "energy_above_hull_meV_per_atom": 70, "magnetic_order": "none"}, "notes_on_the_results": {"notes": ["The remaining notes are on the crystal's structure and ground state.", "The crystal's relaxation moved far from the starting structure."]}, "run_times": {"this_property": ["Our DFT code, r²SCAN single point with Bader charges (6 atoms, 972 k-points): 38 s on 4 vCPUs (Intel Xeon)."]}}